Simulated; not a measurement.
{"formula": "Mn3Pd12Al", "space_group": "P4/mmm", "property": "orbital make-up of the electronic states", "method": {"name": "r²SCAN, with Löwdin's projections of the states", "program": "our DFT code", "known_error": "In our tests on 61 crystals, our DFT code and VASP agreed within 0.05 eV on a centre and 1 point on a share nine times in ten, but another choice of orbitals often changes a share by 10 to 60% of itself, and typically moves a centre by 0.1 eV, or by 0.3 for an early metal's d and 0.7 for a metal's p."}, "notes": ["Our DFT code projects the states on free atoms' orbitals, made orthogonal by Löwdin's method, and our own script averages over energy, so counts and shares are approximate.", "A shell's centre is the mean energy of the middle 80% of its filled states, over all its element's atoms, and its marks are the means around their 10% and 90% points. Its count includes its share of the bonds, so a formally empty shell has one too.", "Energies are from the Fermi level, and states are counted down to −12 eV, or −17 for Al 3p. A shell may have gaps between its marks, so its centre is a mean and needn't be a level. Weight in a distant band can pull a mark far out, and the centre too.", "Densities of states are of both spins, and are converged to about 5%, except beside narrow peaks and in dips. Those at the Fermi level are averaged over about 0.1 eV, so beside a steep edge they take in its tail.", "The rest of the states lies in shells that aren't named, such as most elements' outer s, or in no orbital, as between the atoms. Most metals' empty p shells aren't projected on, so their neighbours' counts and shares take in part of that weight.", "The remaining notes are on the crystal's structure and ground state.", "r²SCAN can give a metal moments that are too large, or that the real one lacks, and can choose the wrong order."], "caution": "The crystal's structure or ground state is in some doubt; see the notes after the results.", "structure": {"cell": {"a": 3.9, "c": 15.527}, "sites": [["Mn", "1a", 0, 0, 0], ["Mn", "2g", 0, 0, 0.2518], ["Pd", "1c", 0.5, 0.5, 0], ["Pd", "1d", 0.5, 0.5, 0.5], ["Pd", "2h", 0.5, 0.5, 0.2513], ["Pd", "4i", 0, 0.5, 0.1256], ["Pd", "4i", 0, 0.5, 0.3779], ["Al", "1b", 0, 0, 0.5]], "relaxed_in": "r²SCAN", "starting_structure": "a calculated one from the Alexandria database"}, "values": {"filled_shells": {"Mn 3d": {"electrons_per_atom": 5.4, "centre_eV": -2.89, "lower_mark_eV": -4.7, "upper_mark_eV": -1.1}, "Pd 4d": {"electrons_per_atom": 9.3, "centre_eV": -2.73, "lower_mark_eV": -4.7, "upper_mark_eV": -0.8}, "Al 3p": {"electrons_per_atom": 1.9, "centre_eV": -3.93, "lower_mark_eV": -5.8, "upper_mark_eV": -1.2}}, "states_at_the_fermi_level_per_eV_per_atom": 0.86, "mean_states_per_eV_per_atom_in_ranges_from_the_fermi_level": {"−1.5 to 0 eV": 1.36, "−0.3 to 0 eV": 0.97, "0 to 0.3 eV": 0.59, "0 to 1.5 eV": 0.29}, "shares_at_the_fermi_level_percent": {"Pd 4d": 77, "Mn 3d": 5, "Al 3p": 2, "the rest": 16}, "states_at_the_fermi_level_per_eV_per_atom_of_its_element": {"Mn 3d": 0.23, "Pd 4d": 0.88, "Al 3p": 0.21}}, "ground_state": {"method": "r²SCAN", "program": "our DFT code", "energy_above_hull_meV_per_atom": 16, "magnetic_order": "ferromagnetic", "kind_of_order_is_decided_in_this_method": false}, "notes_on_the_results": {"notes": ["Within 1.5 eV of the Fermi level the density of states, per eV and atom and averaged over about 0.1 eV, is highest (2.10) at the lower end of that range. Within 1.5 eV of the Fermi level it is lowest (0.17) at +1.25 eV.", "The remaining notes are on the crystal's structure and ground state.", "The magnetic order is undecided, since the lowest states are too close to rank with confidence."]}, "run_times": {"this_property": ["Our DFT code, r²SCAN single point with density of states (16 atoms, 243 k-points, 1,445-point k-mesh for the density of states, spin-polarised): 70 s on 16 vCPUs (AMD EPYC)."]}}